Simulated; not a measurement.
{"formula": "Na3TlIn2Br6", "space_group": "C2/m", "property": "effective masses", "method": {"name": "r²SCAN+rVV10 without spin–orbit coupling or phonons, as the bare bands' conductivity masses, averaged over each edge's carriers at 300 K", "program": "The DFT code and BoltzTraP2 26.3.1", "known_error": "In our tests against HSE06 with spin–orbit coupling, r²SCAN's mean masses were 8% off for the electrons of 12 semiconductors and 13% off for the holes of nine, which were mostly too light."}, "notes": ["A carrier's mass is the harmonic mean over directions.", "The distance to the next band is the least at one k-point, among the states within 0.1 eV of the edge.", "Spin–orbit coupling on its heavy atoms can change the masses markedly.", "Coordinates of k are in the reciprocal axes of the conventional cell.", "The remaining notes are on the crystal's structure and ground state.", "Without spin–orbit coupling, the gap in r²SCAN+rVV10 of a halide of Tl or Pb is typically about 10% too narrow."], "caution": "Some of these results are doubtful; see the notes after them.", "values": {"electron_mass_mₑ": 0.57, "electron_masses_by_direction_mₑ": {"at 19° from [10−1]": 0.48, "along b": 0.62, "at 23° from [101]": 0.63}, "electron_density_of_states_mass_mₑ": 1.2, "effective_density_of_conduction_states_at_300_K_per_cm3": 3.4e+19, "conduction_bottom_at": "zone-boundary point k = (1, 0, 0)", "distance_to_the_next_conduction_band_eV": 0.11, "hole_mass_mₑ": 0.92, "hole_masses_by_direction_mₑ": {"at 19° from [10−1]": 0.4, "at 23° from [101]": 2.1, "along b": 3.2}, "hole_density_of_states_mass_mₑ": 1.4, "effective_density_of_valence_states_at_300_K_per_cm3": 4.2e+19, "valence_top_at": "zone-boundary point k = (1, 0, −0.5)", "distance_to_the_next_valence_band_eV": 0.15}, "structure": {"cell": {"a": 19.586, "b": 4.296, "c": 9.059, "beta": 107.56}, "sites": [["Na", "2a", 0, 0, 0], ["Na", "4i", 0.3339, 0, 0.6654], ["Tl", "2c", 0, 0, 0.5], ["In", "4i", 0.3325, 0, 0.1641], ["Br", "4i", 0.1586, 0, 0.1039], ["Br", "4i", 0.1748, 0, 0.5669], ["Br", "4i", 0.4934, 0, 0.7702]], "relaxed_in": "r²SCAN+rVV10", "starting_structure": "a calculated one from the Alexandria database"}, "ground_state": {"method": "r²SCAN+rVV10", "program": "dft", "energy_above_hull_meV_per_atom": 43, "magnetic_order": "none"}, "notes_on_the_results": {"notes": ["HSE06 puts the conduction bottom at zone-boundary point k = (0.5, 0.5, 0), so the electrons' masses may differ from these."]}, "run_times": {"this_property": ["r²SCAN+rVV10 single point with band energies, 6 runs (12 atoms, 24 k-points): from 10 s (bands at 50 k-points) to 24 s (bands at 320 k-points) on 16 vCPUs (Intel Xeon), summing to 1.8 min.", "BoltzTraP2, band interpolation and Boltzmann transport (12 atoms, 4 bands, 788 irreducible k-points): 22 s on 4 vCPUs (AMD EPYC).", "Together these used 30 vCPU-minutes."]}}